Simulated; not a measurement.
{"formula": "VO(PO4)", "space_group": "P4/nmm", "property": "refractive index and optical absorption", "method": {"name": "r²SCAN+rVV10 by independent particles, moved to HSE06's gap, without excitons, local fields, phonons or spin–orbit coupling", "program": "dft", "known_error": "In our tests on 54 crystals with direct gaps over 1.2 eV, it missed the refractive index measured below the gap by 3% on average, while Abbe numbers were about a quarter too high, and absorption near the edge was often only half the measured."}, "notes": ["Local fields would lower the index and the absorption most for light polarised perpendicular to its layers. In our tests on four layered semiconductors, that index less the one within the layers was 0.2 to 0.6 too high, so a large birefringence may be half the real one, and a small one many times too small or of the wrong sign.", "The onsets share the error of HSE06's gap. In our tests on 25 oxides of early transition metals to which it gave 2 to 4 eV, HSE06 missed the measured gap, mostly an edge of absorption, by 0.4 eV on average, and was usually too wide.", "The remaining notes are on the crystal's structure and ground state.", "The gap in r²SCAN+rVV10 is typically 20 to 30% too narrow, by our tests."], "caution": "The crystal's structure or ground state is in some doubt; see the notes after the results.", "values": {"refractive_index_at_long_wavelengths": 2.04, "electronic_permittivity": 4.16, "refractive_index_at_589_nm": 2.13, "refractive_index_at_589_nm_by_polarisation": {"across c": 2.16, "along c": 2.05}, "birefringence_at_long_wavelengths": 0.06, "birefringence_at_589_nm": 0.116, "abbe_number": 15, "onset_of_direct_absorption_at_1_per_μm_eV": 3.32, "onset_above_band_gap_eV": 0.33, "onset_of_direct_absorption_at_10_per_μm_eV": 3.56, "direct_absorption_at_589_nm_per_μm": 0, "efficiency_of_an_ideal_solar_cell_0.5_μm_thick_by_direct_absorption_percent": 1.9}, "structure": {"origin_choice": 2, "cell": {"a": 6.175, "c": 4.17}, "sites": [["V", "2c", 0.25, 0.25, 0.1231], ["P", "2a", 0.75, 0.25, 0], ["O", "2c", 0.25, 0.25, 0.7468], ["O", "8i", 0.25, 0.5485, 0.2158]], "relaxed_in": "r²SCAN+rVV10", "starting_structure": "a calculated one from the Alexandria database"}, "ground_state": {"method": "r²SCAN+rVV10", "program": "dft", "energy_above_hull_meV_per_atom": 21, "magnetic_order": "none"}, "notes_on_the_results": {"notes": ["Every transition is moved up by 1.32 eV, which makes the least direct gap 3.29 eV, as in HSE06. The band gap in HSE06 is 2.98 eV, and without phonons nothing is absorbed between the two.", "The transition across r²SCAN+rVV10's least direct gap, at Γ, is forbidden or nearly so: its Kane energy 2|p|²/m is under 0.01 eV. No transition at that point up to 3.0 eV higher has a mean Kane energy of 1 eV.", "Some polarisation reaches 1 per μm at 3.31 eV, and at 3.68 eV all of them do, a spread of 0.38 eV. By axis, it is first reached at 3.31 eV across c and 3.68 eV along c.", "Up to 10 eV, the mean ε₂, smoothed by 0.1 eV, has peaks of 4.4 at 4.3 eV, 4.1 at 6.4 eV, 5.7 at 7.6 eV and 3.6 at 8.7 eV.", "Sunlight (AM1.5G) offers 1.9 mA/cm² above the band gap of 2.98 eV, of which a film 500 nm thick on a mirror, with no reflection at its front, absorbs 0.8 by direct transitions. With only the radiative loss of a perfect absorber with that gap, a film's efficiency would be 1.9%. With so indirect a gap a real film also absorbs with a phonon's help, as silicon does, and could be far more efficient.", "The remaining notes are on the crystal's structure and ground state.", "The crystal lies 21 meV per atom above another structure of this formula, one from the Materials Project in space group P4/n."]}, "run_times": {"this_property": ["HSE06 single point with band energies (14 atoms, 54 k-points, bands at 4 k-points): 10 s on 16 vCPUs (Intel Xeon).", "r²SCAN+rVV10 single point with independent-particle optics (14 atoms, 175 k-points, 96 bands, k·p interpolation between the k-points): 53 s on 4 vCPUs (Intel Xeon).", "r²SCAN+rVV10 single point with independent-particle optics (14 atoms, 175 k-points, 1 k-point for the optics, 30 empty bands): 26 s on 4 vCPUs (Intel Xeon).", "Together these used 7.9 vCPU-minutes."]}}